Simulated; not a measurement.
{"formula": "BaAg4Te3", "space_group": "P4/mmm", "property": "band gap", "method": {"name": "HSE06, without phonons or spin–orbit coupling, but for the values that name the coupling", "program": "dft", "known_error": "In our tests on 80 compounds of Cu or Ag, HSE06 missed the measured gap by 0.35 eV on average, and was usually too narrow."}, "notes": ["HSE06's band edges were sought on its k-mesh, at points where the ground state's bands lie at or near their edges, and where its own levels pointed to a narrower gap. So a place that symmetry doesn't fix is usually taken from those bands, and is only rough.", "The change that spin–orbit coupling makes to the gap is from HSE06 made self-consistent with it.", "Coordinates of k are in the reciprocal axes of the conventional cell."], "structure": {"cell": {"a": 4.399, "c": 11.216}, "sites": [["Ag", "4i", 0, 0.5, 0.3331], ["Ba", "1a", 0, 0, 0], ["Te", "1b", 0, 0, 0.5], ["Te", "2h", 0.5, 0.5, 0.1671]], "relaxed_in": "r²SCAN+rVV10", "starting_structure": "a calculated one from the Alexandria database"}, "values": {"band_gap_eV": 0.84, "gap_type": "indirect", "valence_top_at": "near k = (0.19, 0, 0.46)", "conduction_bottom_at": "X", "least_direct_gap_eV": 1.04, "least_direct_gap_at": "X", "band_gap_with_spin_orbit_eV": 0.63, "least_direct_gap_with_spin_orbit_eV": 0.87}, "ground_state": {"method": "r²SCAN+rVV10", "program": "dft", "energy_above_hull_meV_per_atom": 47, "band_gap_eV": 0.47, "band_gap_with_spin_orbit_eV": 0.3, "magnetic_order": "none"}, "run_times": {"this_property": ["HSE06 single point with band energies, 2 runs (8 atoms): 9 s (16 k-points, bands at 1 k-point) and 27 s (72 k-points, bands at 3 k-points) on 16 vCPUs (AMD EPYC).", "HSE06 single point (8 atoms, 72 k-points): 39 s on 16 vCPUs (AMD EPYC).", "HSE06+SOC single point with band energies (8 atoms, 16 k-points, bands at 1 k-point): 58 s on 16 vCPUs (AMD EPYC).", "Together these used 35 vCPU-minutes."]}}